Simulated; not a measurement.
{"formula": "Nd3Ni13B2", "space_group": "P6/mmm", "property": "sound speeds, the Debye temperature, and rough estimates of the thermal conductivity", "method": {"name": "Christoffel's equation for sound, starting from the crystal as relaxed in AM05", "program": "VASP 6.6.1", "run_in": "AM05", "by_quantity": ["Debye temperature, longitudinal speed of sound, transverse speed of sound: AM05, from the elastic constants"], "in_general": "The elastic constants, from strained cells in the ground state's own method, give the speeds and the Debye temperature. Cahill's model gives the conductivity of a glass, and Slack's formula a rough one for the crystal, with no scattering calculated and the anharmonicity guessed from Poisson's ratio. In our test on 51 measured crystals, with r²SCAN's elastic constants, Slack's was typically off by a factor of 2.6, either way. The ground state's own program gives the stresses. Our own scripts fit the elastic constants to them, and apply the published formulas.", "caveats": ["Our PAW files hold the 4f electrons of Nd in the core, as those of a trivalent ion, so its 4f moments and levels are left out unless a method treats that shell by name."]}, "values": {"longitudinal_sound_speed_of_a_polycrystal_in_km/s": 5.54, "shear_sound_speed_of_a_polycrystal_in_km/s": 2.99, "Debye_mean_of_the_sound_speeds_in_km/s": 3.33, "highest_sound_speed_in_any_direction_in_km/s": 5.84, "lowest_sound_speed_in_any_direction_in_km/s": 2.94, "acoustic_impedance_of_a_polycrystal_in_MRayl": 48.9, "Debye_temperature_from_the_elastic_constants_in_K": 425, "least_lattice_thermal_conductivity_at_300_K_by_Cahill's_model_in_W/(m_K)": 1.03, "lattice_thermal_conductivity_at_300_K_by_Slack's_formula_in_W/(m_K)": null}, "structure": {"cell": {"a": 4.95, "c": 10.801}, "sites": [["Nd", "1a", 0, 0, 0], ["Nd", "2e", 0, 0, 0.328], ["Ni", "3g", 0.5, 0, 0.5], ["Ni", "4h", "1/3", "2/3", 0.3191], ["Ni", "6i", 0.5, 0, 0.1335], ["B", "2c", "1/3", "2/3", 0]], "relaxed_in": "AM05", "starting_structure": "a measured one from the Crystallography Open Database"}, "notes_on_the_results": {"notes": ["Sound, from the elastic constants by VASP's AM05: in a polycrystal 5.54 km/s lengthwise and 2.99 in shear, from a bulk modulus of 166 GPa, a shear modulus of 78.7 GPa and a density of 8.82 g/cm³. Its acoustic impedance is 48.9 MRayl.", "The three waves' speeds in km/s are 5.47, 2.95 and 2.94 along a; 5.84, 2.94 and 2.94 along c. Over all directions they range from 2.94 to 5.84.", "Debye temperature: 425 K, from a mean speed of 3.33 km/s, which is over the single crystal's directions and weights the slowest waves most.", "Cahill's model gives 1.03 W/(m K) at 300 K for the conductivity that its lattice would have as a glass, which is roughly the least that it could have.", "In AM05 it is a metal, whose electrons carry and scatter heat, so Slack's estimate is left out."]}, "run_times": {"this_calculation": ["The learned potential PET-OMat, finite-difference Hessian to precondition DFT's relaxation, 5 runs (18 atoms): 9 to 13 s each on 4 vCPUs (AMD EPYC), summing to 59 s.", "VASP, AM05 relaxation in a fixed cell for the elastic constants, 5 runs (18 atoms, 864 k-points, spin-polarised): from 20 min to 4.8 h (both of those: 3 steps) on 32 vCPUs, summing to 10 h.", "Together these used 327 vCPU-hours."]}}